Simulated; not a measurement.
{"step": "CH3CH2CH* → CH3CH2C* + H*", "face": "TiN(100)", "about": "Part of a network of reactions for the thermal atomic layer deposition of TiN on itself. The slab was cut from the crystal at rev-vdW-DF2's lattice (a = 4.230 Å), and is 6.4 Å thick, with its lowest 50% of atoms held and N and Ti outermost. In rev-vdW-DF2 it had the lowest surface energy of 6 endings with the film's own formula, of 6 low-index faces that aren't polar, each in its smallest cell. In rev-vdW-DF2's tests of this slab with Cl, CO and an adatom, a finer k-mesh than the energies' moved an energy of adsorption by up to 0.03 eV (1.4%), a wider cell (where the site was the same) by 0.010 eV (0.5%), and more held layers by 0.12 eV (6.2%), where the percentages are of those energies' mean size. Its low work function can bring the program's warning of density in the vacuum, but 7.5 Å more vacuum moved the energies of NH₃, NH₂ and Br by under 0.001 eV (0.1% of their binding). Vibrations are taken on a rigid slab, so by the reduced mass the stretch of a bond to one of its N, other than H's, can be a quarter or more too low.", "method": "Plane-wave PAW DFT in our DFT code. rev-vdW-DF2 made the structures and vibrations, from starts that learned potentials proposed, and r²SCAN+rVV10, optB88-vdW and RPBE are single points on those structures. optB88-vdW is close kin to rev-vdW-DF2, so their agreement shows little, and RPBE has no dispersion, so it binds large fragments too weakly. A star marks what is adsorbed. Each fragment is alone in its cell on a clean face, where a film that grows is crowded and rough. Energies are electronic, with no zero-point energy unless they say so. The slab is Ti48N48, with its lowest 48 atoms held, in a cell of 1.07 nm² by 25 Å, with a dipole correction. Its k-mesh is 2×2 shifted for structures and 3×3 for energies, which are extrapolated from a Gaussian smearing of 0.2 eV. Each energy had a search for lower electronic states. rev-vdW-DF2's also tested for a magnet, and the other methods have spin only where it found one. Wavenumbers are with the slab held still, so by the reduced mass the stretch of a bond to one of its atoms is too low, by up to about half where that atom is much the lighter. Reactants and products are each at their lowest found, and apart, from runs that aren't among those timed here. Atoms count as bonded within 1.22 times the sum of their covalent radii plus 0.1 Å, and hollows of different stacking aren't told apart.", "search": "The learned potential PET-MAD began 18 scans and 40 guesses with the bonds half made, and refined the lowest, which it also tried at 24 other places. Another learned potential climbed from 32 copies of the lowest tops. DFT tried 4 of the lowest paths, and a lower one may exist. Moves between sites and conformers are taken to be faster than the step. One calculator jumped between all these structures, which is the likely cause of any warning on its trajectory's energy.", "known_errors": ["Against 15 barriers of small molecules on Ru, Rh, Ir and NiAl, derived from measurements (three are those of functionals that match molecular beams, one of them RPBE), the mean absolute error was 0.41 eV (46% of the mean size) in rev-vdW-DF2, 0.50 (55%) in r²SCAN+rVV10, 0.35 (39%) in optB88-vdW and 0.16 (18%) in RPBE. On average rev-vdW-DF2 put the 7 from the gas 0.56 eV (77%) too low, the 5 splittings on the surface 0.29 eV (31%) too low and the 3 recombinations 0.28 eV (22%) too high. In rev-vdW-DF2, 29 differences between them of over 0.2 eV (0.87 on average) were 58% off, and 86% had the right sign. So rev-vdW-DF2 missed our pass mark (0.2 eV and 25%, with differences under 50% off and 85% right in sign). RPBE met it. Trends between faces are barely tested. No measured case had a halogen, a precursor or a large ligand, or was on Mo or a silicide.", "A random 162 steps were searched again on PET-MAD alone, about three times as hard and from another seed. In rev-vdW-DF2 its top was over 0.1 eV lower (about 14% of a typical barrier) in 24, and that much higher in 11. Only 10 of the lower ones were converged saddles that lead to the products, and those were at most 0.5 eV lower.", "As a test of the program alone, VASP made r²SCAN+rVV10 single points on the same structures for 1099 steps of smaller fragments without spin. Its barriers differed from our DFT code's by a mean 0.004 eV (0.6% of their mean size), and by at most 0.03."], "outcome": "The top is a saddle that was converged on DFT's forces, with a negative curvature along its mode. DFT relaxations from its two sides gave the structures before and after it. Those could stop at 0.05 eV/Å, so either may be a shelf and no true minimum.", "top_above_the_reactants_eV": {"rev-vdW-DF2": 0.97, "r²SCAN+rVV10": 0.96, "optB88-vdW": 0.95, "RPBE": 1.04, "range": "0.09 eV, 9% of their mean size (0.02 eV without RPBE)"}, "reaction_energy_eV": {"rev-vdW-DF2": 0.79, "r²SCAN+rVV10": 0.66, "optB88-vdW": 0.72, "RPBE": 0.76, "range": "0.13 eV, 18% of their mean size (0.13 eV without RPBE)", "signs": "agree"}, "rates": {"about": "By transition-state theory, at kT/h over the highest in free energy of the top and the two sides, with no tunnelling, diffusion or count of equivalent paths. Where two fragments meet, a constant is per site, and is to be multiplied by both coverages. The adsorbate's atoms vibrate harmonically on a rigid slab, with imaginary modes and those under 50 cm⁻¹ raised to that, which understates the entropy of what is loosely bound.", "°C": [200, 300, 400], "forward": {"rev-vdW-DF2_zero_point_change_to_the_top_eV": -0.15, "rev-vdW-DF2_prefactor_over_the_top_at_300_°C_per_s": "5.9e+12", "log10_rate_constant_per_s": {"rev-vdW-DF2": [4.0, 5.6, 6.7], "r²SCAN+rVV10": [4.0, 5.6, 6.7], "optB88-vdW": [4.2, 5.7, 6.8], "RPBE": [3.2, 4.9, 6.2], "range": [1.0, 0.8, 0.6], "range_without_RPBE": [0.2, 0.1, 0.1]}}, "backward": {"rev-vdW-DF2_zero_point_change_to_the_top_eV": 0.0, "rev-vdW-DF2_prefactor_over_the_top_at_300_°C_per_s": "4.5e+12", "log10_rate_constant_per_s": {"rev-vdW-DF2": [10.8, 11.2, 11.4], "r²SCAN+rVV10": [9.4, 10.0, 10.4], "optB88-vdW": [10.3, 10.7, 11.0], "RPBE": [9.7, 10.2, 10.6], "range": [1.4, 1.2, 1.0], "range_without_RPBE": [1.4, 1.2, 1.0]}}}, "in_rev-vdW-DF2": {"apart": {"CH3CH2CH*": "C to 1 N and 2 Ti", "CH3CH2C*": "C to 1 N and 2 Ti", "H*": "H to 1 Ti"}, "along_the_path": {"before": {"eV_against_the_top_on_the_structures_mesh": -0.99, "parting_C1–H2_Å": 1.13, "bonded": "C to 1 N and 2 Ti"}, "top": {"eV_against_the_top_on_the_structures_mesh": 0.0, "parting_C1–H2_Å": 2.03, "bonded": "C to 1 N and 2 Ti; H to 1 Ti"}, "after": {"eV_against_the_top_on_the_structures_mesh": -0.03, "parting_C1–H2_Å": 2.43, "bonded": "C to 1 N and 2 Ti; H to 1 Ti"}}, "at_the_top": {"bonds_to_the_slab_Å": {"C1–N(s)": [1.38], "C1–Ti(s)": [2.11, 2.38], "H2–Ti(s)": [1.79]}, "own_bonds_Å": {"C1–C3": 1.51, "C3–H4": 1.11, "C3–H5": 1.1, "C3–C6": 1.53, "C6–H7": 1.11, "C6–H8": 1.1, "C6–H9": 1.1}, "bader_charge_e": -0.36, "bader_charges_e": {"C1": -0.0, "H2": -0.39, "C3": 0.06, "H4": -0.02, "H5": 0.02, "C6": -0.01, "H7": -0.05, "H8": 0.01, "H9": 0.03}, "work_function_eV": {"clean": 3.17, "with_it": 3.28}, "d_band_centre_of_the_bonded_atoms_when_clean_eV": 0.79, "largest_move_of_a_slab_atom_Å": 0.18, "wavenumbers_cm-1": "360i 108 114 168 239 291 354 520 567 695 758 919 1021 1040 1127 1225 1281 1321 1408 1431 1474 1482 2853 2858 2964 2977 3012", "structure_Å": "C1 0.00 0.00 1.27; H2 -0.75 1.81 1.80; C3 -0.49 -0.55 2.59; H4 -0.07 -1.57 2.72; H5 -0.04 0.06 3.39; C6 -2.01 -0.60 2.76; H7 -2.47 -1.36 2.10; H8 -2.29 -0.91 3.78; H9 -2.44 0.39 2.57; Ti(s) -0.90 1.81 0.02; Ti(s) 1.64 0.15 -0.05; N(s) -0.59 -0.35 0.07"}}, "run_times": ["a search for a fragment's poses with the learned potential PET-MAD (105 atoms): 449 s on 16 vCPUs (AMD EPYC).", "a search for a step's saddles with the learned potential PET-MAD (105 atoms): 1,405 s on 16 vCPUs (Intel Xeon).", "rev-vdW-DF2 search for a saddle and its ends in our DFT code, with the learned potential PET-MAD choosing the steps, 2 runs (105 atoms): 677 to 774 s each on 16 vCPUs (AMD EPYC, Intel Xeon).", "rev-vdW-DF2 relaxation of a slab in our DFT code (96 atoms): 72 s on 16 vCPUs (Intel Xeon).", "rev-vdW-DF2 single point on a slab in our DFT code, with a search for lower electronic states, 3 runs (96 to 105 atoms): 53 to 339 s each on 16 vCPUs (AMD EPYC, Intel Xeon).", "r²SCAN+rVV10 single point on a slab in our DFT code, with a search for lower electronic states, 2 runs (96 to 105 atoms): 141 to 805 s each on 16 vCPUs (AMD EPYC, Intel Xeon).", "optB88-vdW single point on a slab in our DFT code, with a search for lower electronic states, 2 runs (96 to 105 atoms): 53 to 55 s each on 16 vCPUs (AMD EPYC).", "RPBE single point on a slab in our DFT code, with a search for lower electronic states, 2 runs (96 to 105 atoms): 88 to 125 s each on 16 vCPUs (Intel Xeon).", "searches for saddles and their ends with a learned potential, and not DFT (105 atoms): 31 s on one shared H100.", "rev-vdW-DF2 force constants of an adsorbate by finite differences in our DFT code, 2 runs (105 atoms): 878 to 1,155 s each on 16 vCPUs (Intel Xeon)."]}